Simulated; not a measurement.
{"formula": "La3Ge2", "space_group": "P4/mbm", "property": "plasma frequency and Fermi velocity", "method": {"name": "r²SCAN", "program": "The DFT code and BoltzTraP2 26.3.1", "known_error": "In our tests on 28 metals, its plasma frequencies missed the measured ones by 13% in the median and were mostly too high, most of all in the magnets Fe and FeSn, at 1.7 and 2.6 times the measured."}, "notes": ["BoltzTraP2 interpolated the bands from 325 irreducible k-points. The sums over the Fermi surface are at 300 K, without spin–orbit coupling. The plasma frequency is Drude's, unscreened. All electrons are taken to have one mean free path λ, which isn't calculated. Correlations that make electrons heavier are left out.", "These are the figures of the magnetic order that is given, and can change much with that order."], "caution": "The crystal's structure or ground state is in some doubt; see the notes after the results.", "values": {"plasma_frequency_eV": 1.54, "rms_fermi_velocity_1e5_m_per_s": 2.3, "resistivity_times_mean_free_path_1e-16_ohm_m2": 52.6, "lowest_plasma_frequency_eV": 1.53, "highest_plasma_frequency_eV": 1.56, "resistivity_times_mean_free_path_along_best_axis_1e-16_ohm_m2": 49.2, "resistivity_times_mean_free_path_along_worst_axis_1e-16_ohm_m2": 54.5, "spin_polarisation_of_current_percent": 14}, "structure": {"cell": {"a": 8.066, "c": 4.47}, "sites": [["La", "2a", 0, 0, 0], ["La", "4h", 0.1733, 0.6733, 0.5], ["Ge", "4g", 0.3838, 0.8838, 0]], "relaxed_in": "r²SCAN", "starting_structure": "a calculated one from the Alexandria database"}, "ground_state": {"method": "r²SCAN", "program": "dft", "energy_above_hull_meV_per_atom": 67, "magnetic_order": "ferromagnetic", "kind_of_order_is_decided_in_this_method": null}, "notes_on_the_results": {"notes": ["The plasma frequency is 1.53 eV in the ab plane and 1.56 along c, with a root mean square of 1.54.", "The resistivity times λ is 54.5 × 10⁻¹⁶ Ω m² in the ab plane and 49.2 along c, with a harmonic mean of 52.6.", "The mean plasma frequency is 1.16 eV for the majority spin and 1.01 eV for the minority spin, which add in squares. In these sums the two spins have 0.34 and 0.15 states per eV and atom, with root-mean-square velocities of 2.09 and 2.72 × 10⁵ m/s. With one relaxation time, the current's spin polarisation is 14%, in favour of the majority spin.", "The remaining notes are on the crystal's structure and ground state.", "DFT often gives a metal weak moments that the real one lacks, so this one's may not be real.", "A distortion to a lower symmetry strains the crystal by up to 0.3% and shifts atoms by up to 0.04 Å, which is averaged out in the structure that is given."]}, "run_times": {"this_property": ["r²SCAN single point with band energies, 5 runs (10 atoms, 300 k-points, spin-polarised): from 11 min (bands at 141 k-points) to 27 min (bands at 320 k-points) on 4 vCPUs (Intel Xeon), summing to 99 min.", "BoltzTraP2, band interpolation and Boltzmann transport, 3 runs (10 atoms): from 4 s (16 bands, 141 irreducible k-points) to 6 s (17 bands, 325 irreducible k-points) on 4 vCPUs (AMD EPYC), summing to 15 s.", "Together these used 6.6 vCPU-hours."]}}